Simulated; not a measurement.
{"formula": "AgBiCr2O8", "space_group": "I-4", "property": "surface energy and band edges", "of": {"face": "(1 0 1)", "terminations": ["O, with O at 1.23 Å, Cr at 1.48 Å and O at 2.26 Å beneath it as cut", "O, with O at 1.29 Å, Cr at 1.49 Å and O at 2.23 Å beneath it as cut"]}, "method": {"name": "r²SCAN on a slab", "program": "dft"}, "notes": ["The cut isn't flat, but goes round some atoms.", "The cut breaks 9.3 Ag–O (2.49 to 2.50 Å) and 9.3 Bi–O (2.45 to 2.46 Å) bonds per nm², for the two new faces together.", "The slab's two sides differ, so its energy and stress are their means, and any pair of numbers is in the order of the terminations.", "The slab is bare and stoichiometric. A learned potential (PET-OMat) chose its cut.", "The values leave out spin–orbit coupling.", "The remaining notes are on the crystal's structure and ground state.", "The gap in r²SCAN is typically 20 to 30% too narrow, by our tests.", "With spin–orbit coupling a gap in r²SCAN is usually too narrow, so it needn't be nearer the real one than the gap without."], "caution": "Some of these results are doubtful; see the notes after them.", "values": {"mean_surface_energy_J_per_m2": null, "ionisation_energy_eV": null, "electron_affinity_eV": null}, "structure": {"cell": {"a": 5.069, "c": 11.626}, "sites": [["Ag", "2a", 0, 0, 0], ["Bi", "2c", 0, 0.5, 0.25], ["Cr", "2b", 0, 0, 0.5], ["Cr", "2d", 0, 0.5, 0.75], ["O", "8g", 0.1232, 0.2398, 0.4201], ["O", "8g", 0.1295, 0.7435, 0.8259]], "relaxed_in": "r²SCAN", "starting_structure": "a measured one from the Crystallography Open Database", "slab": {"atoms": 60, "thickness_A": 23.2, "surface_cell": {"a": 5.07, "b": 6.83, "gamma": 111.8}}}, "ground_state": {"method": "r²SCAN", "program": "dft", "energy_above_hull_meV_per_atom": 0, "magnetic_order": "none"}, "notes_on_the_results": {"notes": ["As cut, the slab has an electric field inside, from a polar cut or from charge that passes between its sides, and it wasn't relaxed. Another termination of this face needn't have one. Such a field tilts a slab's levels, and makes its energy depend on its thickness. So its figures are unreliable, and none is given as a value."], "on_the_method": {"known_error": "None applies, since it gives no value."}}, "run_times": {"this_property": ["The learned potential PET-OMat, first guess at the structure, which DFT may not use (12 atoms): 11 s on 4 vCPUs (AMD EPYC).", "The learned potential PET-OMat, screening and relaxations of candidate slabs, 5 runs (at most 128 atoms): from 95 s (1 face) to 14 min (13 faces) on 16 vCPUs, summing to 25 min.", "r²SCAN single point, 16 runs: from 25 s (48 atoms, 9 k-points, cell with vacuum) to 6.3 min (96 atoms, 48 k-points, cell with vacuum) on 16 vCPUs (AMD EPYC), summing to 27 min.", "r²SCAN single point, 7 runs: from 11 s (12 atoms, 63 k-points) to 58 s (36 atoms, 16 k-points, cell with vacuum) on 4 vCPUs (AMD EPYC), summing to 2.9 min.", "r²SCAN relaxation in a fixed cell, 2 runs (9 k-points, cell with vacuum): 51 s (48 atoms, 6 steps) and 1.7 min (72 atoms, 8 steps) on 16 vCPUs (AMD EPYC).", "r²SCAN single point with band energies (72 atoms, 9 k-points, bands at 20 k-points, cell with vacuum): 77 s on 16 vCPUs (AMD EPYC).", "r²SCAN single point with band energies, 2 runs (12 atoms, bands at 1 k-point): 9 s (75 k-points) and 9 s (4×4×4 k-mesh) on 4 vCPUs (AMD EPYC).", "HSE06 single point with band energies (12 atoms, 75 k-points, bands at 5 k-points): 26 s on 16 vCPUs (AMD EPYC).", "HSE06 single point (48 atoms, 4 k-points, cell with vacuum): 13 min on 16 vCPUs (AMD EPYC).", "Together these used 19 vCPU-hours.", "These runs were for 6 cuts of its faces together."]}}